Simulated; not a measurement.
{"formula": "Sb3O4Cl", "space_group": "P2/c", "property": "band gap under pressure", "method": {"name": "r²SCAN, from cells of slightly less and more volume with the shape and atoms relaxed, at 0 K", "program": "dft", "known_error": "In our tests of r²SCAN on nine mostly stiff crystals without moments, the gap's dE/d ln V was on average 1.0 eV from the measured one and its dE/dP 7 meV per GPa, though a soft crystal's error per GPa can be many times that."}, "notes": ["The slopes leave out spin–orbit coupling, which can change them.", "The remaining notes are on the crystal's structure and ground state.", "The gap in r²SCAN is typically 20 to 30% too narrow, by our tests."], "values": {"gap_slope_with_pressure_meV_per_GPa": -71.8, "gap_slope_with_log_volume_eV": 2.7, "least_direct_gap_slope_with_log_volume_eV": 2.21, "hydrostatic_bulk_modulus_GPa": 37.6}, "structure": {"cell": {"a": 9.817, "b": 5.32, "c": 5.643, "beta": 95.22}, "sites": [["Sb", "2e", 0, 0.1796, 0.25], ["Sb", "4g", 0.2931, 0.2939, 0.6995], ["O", "4g", 0.1162, 0.0847, 0.6032], ["O", "4g", 0.2099, 0.4736, 0.9544], ["Cl", "2f", 0.5, 0.2979, 0.25]], "relaxed_in": "r²SCAN", "starting_structure": "a calculated one from the Materials Project"}, "ground_state": {"method": "r²SCAN", "program": "dft", "energy_above_hull_meV_per_atom": 4, "band_gap_eV": 3.22, "band_gap_with_spin_orbit_eV": 3.18, "magnetic_order": "none"}, "notes_on_the_results": {"notes": ["With 2% less and more volume (steps of 0.02 in ln V), and the shape and atoms relaxed, the pressure changes by +0.79 and −0.72 GPa, which is a bulk modulus of 37.6 GPa. Each 1% of volume changes a by 0.32%, b by 0.40% and c by 0.29%, and the angles too.", "The r²SCAN gap changes by −57 meV when squeezed and by +51 meV when stretched, so dE/d ln V is 2.70 eV and dE/dP is −71.8 meV per GPa.", "The least direct gap changes by −45 meV when squeezed and by +43 meV when stretched, so its dE/d ln V is 2.21 eV and its dE/dP is −58.8 meV per GPa."]}, "run_times": {"this_property": ["r²SCAN relaxation in a fixed cell, 9 runs (16 atoms, 144 k-points): from 10 s (2 steps) to 35 s (6 steps) on 16 vCPUs (AMD EPYC), summing to 3.2 min.", "r²SCAN single point with band energies, 3 runs (16 atoms, 36 k-points, bands at 46 k-points): 6 to 8 s each on 16 vCPUs (AMD EPYC), summing to 22 s.", "Together these used 57 vCPU-minutes."]}}